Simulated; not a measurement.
{"formula": "Bi5Se8", "space_group": "F-43m", "property": "electron–phonon coupling and superconductivity", "method": {"name": "An attempt at harmonic phonons and their coupling to the electrons by linear response in PBEsol, with spin–orbit coupling, and then at the isotropic Eliashberg equations, with an assumed μ* of 0.13, the conventional value (arXiv:cond-mat/9604124), which we take at the phonons' root mean square energy", "program": "dft"}, "notes": ["The second relaxation and the linear response have no dispersion forces.", "The second relaxation has no spin–orbit coupling.", "It's in PBEsol since we don't run r²SCAN's linear response with spin–orbit coupling."], "caution": "Some of these results are doubtful; see the notes after them.", "values": {"electron_phonon_coupling_lambda": null, "superconducting_temperature_K": null}, "structure": {"cell": {"a": 11.97}, "sites": [["Bi", "4a", 0, 0, 0], ["Bi", "16e", 0.3839, 0.3839, 0.3839], ["Se", "16e", 0.1309, 0.1309, 0.1309], ["Se", "16e", 0.6215, 0.6215, 0.6215]], "relaxed_in": "r²SCAN+rVV10", "starting_structure": "a calculated one from the Alexandria database"}, "ground_state": {"method": "r²SCAN+rVV10", "program": "dft", "energy_above_hull_meV_per_atom": 115, "magnetic_order": "none"}, "notes_on_the_results": {"notes": ["No value is given. It is a semimetal or a poor metal, with a plasma energy of 1.0 eV in PBEsol, whose few carriers depend too much on the functional and the mesh.", "The run's numbers follow all the same. They may be far off.", "The DFT code relaxed the crystal again in PBEsol, where its volume is 0.5% smaller. Linear response gave its harmonic phonons and their coupling to the electrons, with spin–orbit coupling, on a mesh that stands for a supercell 12 Å wide. The electrons' smearing of 0.4 eV, with which the phonons were calculated, can hide a weak charge-density wave. For the sums over the Fermi surface, the phonons and their coupling were interpolated onto a much denser mesh.", "Coupling: λ = 1.93, with 0.71 states per eV per atom at PBEsol's Fermi level. The density of states is averaged over much less than 0.1 eV, and a mean over that range differs from it. The phonons that couple have a logarithmic mean of 4.2 meV and a root mean square of 8.3 meV, so λ⟨ω²⟩ = 132 meV². That product goes inversely as the mass of the atoms that move, so it weighs light atoms most, and compares the strength of scattering only between crystals of like masses. The highest phonon is 20.7 meV.", "Phonons under 2.9 meV give half of λ. Phonons this soft may be real, or too soft. In our test, r²SCAN gave Cd such phonons, and over twice its measured λ. By wavevector, the 42% of the zone that couples most strongly gives half. The three lowest of the 39 branches give 43%. By the atoms that move, Bi gives 1.00 and Se gives 0.92.", "Transition: the isotropic Eliashberg equations give 7.7 K with an assumed repulsion of μ* = 0.13 at the phonons' root mean square energy, 8.9 K with 0.10 and 6.6 K with 0.16. McMillan's formula gives 6.3 K, and Allen and Dynes's 7.6 K.", "The anisotropic equations, which let the gap vary over the Fermi surface as it can in a clean crystal, and follow the density of states away from the Fermi level, give 8.0 K. At a quarter of that temperature, the middle 90% of the states at the Fermi level have gaps of 1.52 to 1.68 meV, a spread of 10% of their mean.", "The coupling makes the electrons 1 + λ = 2.93 times as heavy, and with that their heat capacity over the temperature is γ = 63.49 mJ/(mol K²) per formula unit. The bands alone give a plasma energy of E = 1.0 eV and a Fermi speed of v = 0.13 × 10⁶ m/s, in the mean over directions. Without defects, the London penetration depth is then ħc√(1 + λ)/E = 335 nm. Mitrović's fit gives a superconducting gap of Δ = 1.59 meV for the isotropic transition, and so a coherence length of ħv/(πΔ(1 + λ)) = 6.02 nm.", "With an eighth of the points on the mesh for the Fermi surface, λ comes out 3% lower, and the transition 0.1 K lower. The full mesh's density of states is within 3% of the converged one. The phonons' own mesh wasn't refined. At q = (0.5, 0.5, 0.5) in the reciprocal axes of the cell that is given, where a distortion would double the primitive cell, the phonons are merely interpolated, so an instability there could be missed. Correcting the interpolated phonons on a finer mesh of k-points moves λ by an estimated 38%, so it is rougher than usual.", "Its λ is over 1.3, and one so large is often overstated. In our test, three compounds with one got about two to three times the λ that measurements give. The Fermi level lies on a narrow peak, where the density of states is 64% above its mean over about 0.2 eV either way. The smeared phonons don't feel that peak, and scattering would wash it out, so λ may be too high."], "on_the_method": {"known_error": "In our tests on 11 heavy superconductors it gave 0.4 to 3.4 times the measured transition temperatures, and typically 0.8 times. Those runs had passed the checks that this one failed."}}, "run_times": {"this_property": ["PBEsol single point, 2 runs (13 atoms): 9 s (3×3×3 k-mesh) and 25 s (6×6×6 k-mesh) on 4 vCPUs (Intel Xeon).", "PBEsol relaxation (13 atoms, 5×5×5 k-mesh, 5 steps): 37 s on 4 vCPUs (Intel Xeon).", "PBEsol+SOC DFPT electron–phonon coupling with its ground state, Boltzmann resistivity and Eliashberg equations (13 atoms, 108 k-points, 4-point q-mesh, 2,048-point fine k- and q-mesh): 94 min on 60 vCPUs (Intel Xeon).", "Together these used 94 vCPU-hours."]}}